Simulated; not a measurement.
{"formula": "Fe5Si2B", "space_group": "I4/mcm", "property": "surface energy and work function", "of": {"face": "(1 0 0)", "termination": "Fe, with Si at 0.35 Å beneath it as cut"}, "method": {"name": "r²SCAN on a slab", "program": "dft", "known_error": "In our r²SCAN tests on four faces of Fe and Ni, work functions were 0.25 to 1.0 eV too low, and Fe's mean surface energy matched measurement; other magnets' are untested."}, "notes": ["The slab was started in the crystal's magnetic order, and no other was tried at the face.", "The surface stress is rough: in our test on one face of a metal, it went from 0.8 to 1.9 N/m with the mesh and the thickness.", "The moments are sizes, for each element's outermost atoms, however deep those lie. Each is within a sphere whose radius is about 0.4 of its atom's shortest bond, so a change in that bond at the face changes the value by that alone.", "The cut breaks 41.6 Fe–Si (2.30 to 2.60 Å) and 31.2 Fe–Fe (2.72 to 2.84 Å) bonds per nm², for the two new faces together.", "The slab is bare and stoichiometric. A learned potential (PET-OMat) chose its cut and starting positions, from which r²SCAN relaxed it. A reconstruction may have been missed, and no other thickness was tried.", "The remaining notes are on the crystal's structure and ground state.", "r²SCAN puts the magnetic metals Cr, Fe and Co too low in energy beside many of their compounds, so one that has been made can seem unstable, most of all where that element is among its competing phases.", "r²SCAN can give a metal moments that are too large, or that the real one lacks, and can choose the wrong order."], "structure": {"cell": {"a": 8.72, "c": 4.414}, "sites": [["Fe", "4b", 0, 0.5, 0.25], ["Fe", "16k", 0.0692, 0.2092, 0], ["Si", "8h", 0.1692, 0.6692, 0], ["B", "4a", 0, 0, 0.25]], "relaxed_in": "r²SCAN", "starting_structure": "a calculated one from the Materials Project", "slab": {"atoms": 96, "thickness_A": 13.1, "surface_cell": {"a": 4.41, "b": 17.44, "gamma": 90.0}}}, "values": {"surface_energy_J_per_m2": 2.37, "work_function_eV": 4.64, "tensile_surface_stress_averaged_over_directions_N_per_m": 1.3, "outer_atoms_move_out_from_slab_middle_A": {"Fe": {"least": -0.22, "greatest": -0.09}}, "moment_within_spheres_of_topmost_atoms_μB": {"Fe": 2.57}, "their_moment_within_spheres_in_the_crystal_μB": {"Fe": 2.19}}, "ground_state": {"method": "r²SCAN", "program": "dft", "energy_above_hull_meV_per_atom": 46, "magnetic_order": "antiferromagnetic"}, "run_times": {"this_property": ["The learned potential PET-OMat, first guess at the structure, which DFT may not use (32 atoms): 8 s on 4 vCPUs (Intel Xeon).", "The learned potential PET-OMat, screening and relaxations of candidate slabs, 3 runs (at most 96 atoms): from 75 s (1 face) to 3.8 min (5 faces) on 16 vCPUs, summing to 6.8 min.", "r²SCAN relaxation in a fixed cell, 4 runs (spin-polarised, cell with vacuum): from 16 min (32 atoms, 54 k-points, 7 steps) to 2.1 h (96 atoms, 18 k-points, 13 steps) on 16 vCPUs, summing to 4.2 h.", "r²SCAN single point, 4 runs (spin-polarised): from 5.2 min (32 atoms, 780 k-points) to 42 min (96 atoms, 45 k-points, cell with vacuum) on 32 vCPUs (AMD EPYC), summing to 74 min.", "r²SCAN single point, 4 runs (32 atoms, spin-polarised): from 4.0 min (117 k-points, cell with vacuum) to 10 min (702 k-points) on 16 vCPUs, summing to 30 min.", "Together these used 116 vCPU-hours.", "These runs were for 4 cuts of its faces together."]}}